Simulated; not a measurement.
{"formula": "Ba4CaF10", "space_group": "I4/m", "property": "lattice thermal conductivity", "of": {"temperature_K": 600}, "method": {"name": "the phonons' Boltzmann equation with three-phonon, four-phonon and isotope scattering, and wave-like tunnelling between branches, on forces from r²SCAN", "program": "The DFT code, phono3py 4.13 and FourPhonon 1.3, with our own scripts for the force constants", "known_error": "In our tests near 300 K, some in PBEsol, crystals that were too anharmonic for this method or had imaginary modes came out at 0.3 to 4 times the measured value."}, "notes": ["Ba and Ca are ordered here on sites with like surroundings, over which a real sample may mix them at random. The conductivity is the ordered model's. Scattering by disorder is left out, so the disordered alloy's may be several times lower, above all where it mixes unlike masses.", "An element's sites are numbered in the order in which the structure lists them.", "Wavevectors q are in the reciprocal axes of the conventional cell.", "The remaining notes are on the crystal's structure and ground state.", "The gap of a halide in r²SCAN is typically 25 to 35% too narrow, by our tests."], "caution": "Some of these results are doubtful; see the notes after them.", "values": {"conductivity_W_per_m_K": null}, "structure": {"cell": {"a": 9.548, "c": 6.061}, "sites": [["Ba", "8h", 0.2044, 0.3981, 0], ["Ca", "2a", 0, 0, 0], ["F", "4d", 0, 0.5, 0.25], ["F", "16i", 0.0938, 0.1874, 0.2326]], "relaxed_in": "r²SCAN", "starting_structure": "a calculated one from the Alexandria database"}, "ground_state": {"method": "r²SCAN", "program": "dft", "energy_above_hull_meV_per_atom": 31, "magnetic_order": "none"}, "notes_on_the_results": {"notes": ["The conductivity isn't settled, since in displacements as large as thermal motion's at 600 K the cubic forces are 32.1% of the harmonic ones, and we trust force constants of the lattice at rest only up to 30%. The fitted force constants give no imaginary phonon.", "Its phonons' widths are on average 12.1% of their frequencies, where we trust this perturbation theory only up to 8%. Without four-phonon scattering, whose calculated rates are unsure once they are so high, the mean width would be 7.8%. The solution itself came to 1.24 W/(m K), as a mean over directions. That and the figures below may be far off, and count as no values. In our tests, crystals that were too anharmonic mostly came out at 0.4 to 0.9 times their measured conductivities, but CuI at 4 times. The force constants were fitted to the forces in 92 randomly displaced supercells, with Born charges found by perturbation theory with r²SCAN.", "By direction, the solution came to 1.21 W/(m K) in the plane of a and b, and 1.30 along c.", "The heat capacity is 2.20 MJ/(m³ K). In displacements as large as classical thermal motion's, the cubic forces are 32% of the harmonic ones. The strongest bonds set that figure, which says little of a loosely held atom. Over all the modes, most of which carry little heat, the phonons' widths are on average 12.1% of their frequencies, and would be 7.8% without four-phonon scattering. Four-phonon collisions make 14% of the scattering of those that carry the heat.", "Half of the heat is carried by phonons below 42 cm⁻¹, and nine tenths below 100, in a spectrum that reaches 364. Half is carried by free paths of over 11 nm, in modes that hold 0.56% of the heat capacity. Half is carried by phonons that are faster than 2.3 km/s, and half by those that live longer than 4.3 ps. These medians follow whichever modes still carry the heat, so more scattering can raise them.", "By frequency, in steps of 20 cm⁻¹ from zero, the shares of the heat are 6, 41, 23, 13, 7, 3, 2, 0 and 1%, with 4% above 180. By branch, counted from the lowest at each wavevector, the first 6 carry 20, 30, 31, 3, 2 and 2%, and the other 39 together 12%.", "These are the 8 modes with the largest shares of the heat on this mesh of 450 wavevectors, each with its number of equivalent wavevectors, its frequency, speed and lifetime, and their joint share: branch 3 at q = (1/5, 0, 0), ×4, 32 cm⁻¹, 4.5 km/s, 12 ps, 7.8%; branch 2 at q = (1/5, 0, 1/9), ×8, 22 cm⁻¹, 2.3 km/s, 26 ps, 7.2%; branch 3 at q = (0, 0, 1/9), ×2, 29 cm⁻¹, 4.6 km/s, 22 ps, 6.1%; branch 3 at q = (1/5, 0, 1/9), ×8, 42 cm⁻¹, 4.4 km/s, 4.3 ps, 4.1%; branch 3 at q = (1/5, 1/5, 0), ×4, 44 cm⁻¹, 4.3 km/s, 5.8 ps, 2.8%; branch 2 at q = (1/5, 1/5, 1/9), ×8, 28 cm⁻¹, 2.3 km/s, 10 ps, 2.5%; branch 2 at q = (1/5, 1/5, 0), ×4, 24 cm⁻¹, 2.4 km/s, 16 ps, 2.3%; branch 2 at q = (1/5, 0, 0), ×4, 16 cm⁻¹, 2.3 km/s, 11 ps, 2.0%. The modes nearest Γ also stand for the longer waves that the mesh misses, so their shares, and those of the lowest frequencies, depend on the mesh.", "It would be 12% higher without four-phonon scattering, the same with one isotope of each element, and the same by relaxation times. Tunnelling between modes gives 32% of it, or 0.40 W/(m K), which is left out of the shares of the heat above. Our own correction for the longest sound waves, which phono3py's mesh samples poorly, gives 11% of the conductivity. In grains of 100 nm, whose walls scatter every phonon, it is 1.08 W/(m K), or 87% as much. That includes 0.40 W/(m K) of tunnelling, which was calculated again with the walls' scattering added to the modes' widths. Of the heat in those grains, tunnelling aside, half is carried below 45 cm⁻¹ and nine tenths below 112, and the lowest three branches carry 76%. With tunnelling, the conductivity within such a grain is 1.07 W/(m K) along a, 1.07 along b and 1.12 along c. Tunnelling isn't calculated again for the mean values without four-phonon scattering and with one isotope of each element, but is held at 0.40 W/(m K).", "By the fitted force constants, the lowest optical mode at Γ is 90 cm⁻¹, moving the atoms mostly perpendicular to c, with 95% of its kinetic energy on Ba; and the lowest mode of the waves that double the cell, at q = (1/2, 1/2, 0), is 52 cm⁻¹, moving the atoms mostly along c, with 77% of its kinetic energy on Ba and 23% on F (17% on F2). A mode can be low because its atoms are heavy, so these shares needn't show which atom is held most loosely.", "At 600 K its phonons are strongly damped. Heat then also shifts their frequencies, which is left out, and can change the value by a third or more.", "A separate calculation of its harmonic spectrum, by frozen waves, found no imaginary mode at its own wavevectors."]}, "run_times": {"this_property": ["Drawing of randomly displaced supercells: 2 s on 4 vCPUs (AMD EPYC).", "r²SCAN single point, 90 runs: from 6 s (60 atoms, 4 k-points) to 23 s (75 atoms, 2×2×2 k-mesh) on 16 vCPUs (AMD EPYC), summing to 15 min.", "r²SCAN single point, 6 runs: from 12 s to 16 s (both of those: 45 atoms, 4 k-points) on 4 vCPUs (AMD EPYC), summing to 81 s.", "r²SCAN DFPT permittivity and Born charges with their ground state (15 atoms, 32 k-points, further k-points of its own for the field's response): 11 s on 16 vCPUs (AMD EPYC).", "phono3py and FourPhonon, phonon Boltzmann transport with three-phonon scattering and randomly sampled four-phonon processes, after a fit of force constants to given forces (15 atoms, 450 three-phonon q-points): 4.0 min on 16 vCPUs (AMD EPYC).", "Together these used 5.3 vCPU-hours."]}}